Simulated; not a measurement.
{"formula": "Ni3RuSi2", "space_group": "Pmc2_1", "property": "plasma frequency and Fermi velocity", "method": {"name": "r²SCAN", "program": "The DFT code and BoltzTraP2 26.3.1", "known_error": "In our tests on 28 metals, its plasma frequencies missed the measured ones by 13% in the median and were mostly too high, most of all in the magnets Fe and FeSn, at 1.7 and 2.6 times the measured."}, "notes": ["BoltzTraP2 interpolated the bands from 252 irreducible k-points. The sums over the Fermi surface are at 300 K, without spin–orbit coupling. The plasma frequency is Drude's, unscreened. All electrons are taken to have one mean free path λ, which isn't calculated. Correlations that make electrons heavier are left out."], "structure": {"cell": {"a": 3.601, "b": 6.882, "c": 5.538}, "sites": [["Ni", "2a", 0, 0.0732, 0], ["Ni", "2a", 0, 0.3024, 0.3926], ["Ni", "2b", 0.5, 0.1849, 0.6869], ["Ru", "2b", 0.5, 0.4332, 0.0719], ["Si", "2a", 0, 0.374, 0.7901], ["Si", "2b", 0.5, 0.124, 0.2836]], "relaxed_in": "r²SCAN", "starting_structure": "a calculated one from the Alexandria database"}, "values": {"plasma_frequency_eV": 1.71, "rms_fermi_velocity_1e5_m_per_s": 1.92, "resistivity_times_mean_free_path_1e-16_ohm_m2": 35.2, "lowest_plasma_frequency_eV": 1.66, "highest_plasma_frequency_eV": 1.8, "resistivity_times_mean_free_path_along_best_axis_1e-16_ohm_m2": 32.4, "resistivity_times_mean_free_path_along_worst_axis_1e-16_ohm_m2": 37.6}, "ground_state": {"method": "r²SCAN", "program": "dft", "energy_above_hull_meV_per_atom": 0, "magnetic_order": "none"}, "notes_on_the_results": {"notes": ["The plasma frequency is 1.80 eV along a, 1.66 along b and 1.66 along c, with a root mean square of 1.71. On their own k-mesh, these sums have 0.35 states per eV and atom at the Fermi level.", "The resistivity times λ is 32.4 × 10⁻¹⁶ Ω m² along a, 36.0 along c and 37.6 along b, with a harmonic mean of 35.2."]}, "run_times": {"this_property": ["r²SCAN single point with band energies, 3 runs (12 atoms, 320 k-points): from 12 s (bands at 105 k-points) to 33 s (bands at 320 k-points) on 16 vCPUs, summing to 65 s.", "BoltzTraP2, band interpolation and Boltzmann transport, 2 runs (12 atoms, 6 bands): 3 s (105 irreducible k-points) and 3 s (252 irreducible k-points) on 4 vCPUs (Intel Xeon).", "Together these used 18 vCPU-minutes."]}}